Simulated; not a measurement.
{"formula": "MgAg2In", "space_group": "Fm-3m", "property": "relaxed structure and formation energy", "method": {"name": "r²SCAN", "program": "dft", "known_error": "On alloys and other crystals with few anions or none in our tests, it missed measured formation enthalpies by 0.05 eV per atom and volumes by 1.5% on average."}, "notes": ["A learned potential took the relaxation's first steps, and DFT finished it. No distortion of lower symmetry was looked for, except any that an order of spins or orbitals brings, so the crystal may be unstable against one.", "The hull is built from a list of measured and predicted phases of these elements, in the same method. Most of those were relaxed by a learned potential and then loosely by DFT, which in a few left the potential's cell as it was.", "In our tests the cohesive energies of 22 transition metals missed by 0.4 eV per atom on average, and a compound carries its elements' errors in proportion.", "The states at the Fermi level are averaged over about 0.1 eV.", "The formation energy is relative to hcp Mg, fcc Ag and tetragonal In.", "Our list of phases has no other structure of this formula, so none was compared."], "values": {"formation_energy_eV_per_atom": -0.159, "energy_above_hull_meV_per_atom": 0, "cohesive_energy_eV_per_atom": 2.62, "band_gap_eV": 0.0, "states_at_fermi_level_per_eV_per_atom": 0.2, "unenhanced_sommerfeld_coefficient_mJ_per_K2_per_mol_of_atoms": 0.46, "density_g_per_cm3": 7.87, "volume_Å3_per_atom": 18.72, "magnetic_order": "none", "dimensions_of_bonding": 3, "is_polar": false, "nearest_neighbours_Å": {"Ag–In": 2.9, "Mg–Ag": 2.9}, "neighbours": {"Mg": "8 Ag at 2.90 Å and 6 In at 3.35 Å", "Ag": "4 Mg at 2.90 Å, 4 In at 2.90 Å and 6 Ag at 3.35 Å", "In": "8 Ag at 2.90 Å and 6 Mg at 3.35 Å"}, "lowest_mixture_of_other_formulas": [{"formula": "Mg2Ag3In", "space_group": "P-3m1", "share_of_atoms": 0.5, "formation_energy_eV_per_atom": -0.178, "structure_is_by_analogy": true}, {"formula": "Mg3Ag7In2", "space_group": "I4/mmm", "share_of_atoms": 0.333, "formation_energy_eV_per_atom": -0.15, "structure_is_from": "Alexandria"}, {"formula": "AgIn2", "space_group": "Fm-3m", "share_of_atoms": 0.167, "formation_energy_eV_per_atom": -0.066, "structure_is_by_analogy": true}], "energy_above_that_mixture_meV_per_atom": -9}, "structure": {"cell": {"a": 6.69}, "sites": [["Mg", "4a", 0, 0, 0], ["Ag", "8c", 0.25, 0.25, 0.25], ["In", "4b", 0.5, 0.5, 0.5]], "relaxed_in": "r²SCAN", "before_relaxation": {"source": "a calculated one from the Materials Project", "space_group": "Fm-3m", "cell": {"a": 6.695}, "sites": [["Mg", "4a", 0, 0, 0], ["Ag", "8c", 0.25, 0.25, 0.25], ["In", "4b", 0.5, 0.5, 0.5]]}}, "notes_on_the_results": {"notes": ["The AgIn₂ in the mixture lies 19 meV per atom below a measured form, which is in space group I4/mcm (COD 1509415).", "The relaxed crystal is itself among the listed phases, one from the Materials Project, and the Materials Project or the COD lists a sample in its space group.", "No lower state came from starting with parallel spins."]}, "run_times": {"relaxation_and_ground_state": ["r²SCAN single point, 4 runs (4 atoms): from 1 s (432 k-points, light settings) to 9 s (432 k-points, spin-polarised, light settings) on 4 vCPUs (AMD EPYC), summing to 18 s.", "r²SCAN relaxation, 2 runs (4 atoms, 4 steps): 5 s (8×8×8 k-mesh) and 12 s (14×14×14 k-mesh) on 4 vCPUs (AMD EPYC).", "r²SCAN single point with band energies (4 atoms, 9×9×9 k-mesh, bands at 108 k-points): 4 s on 4 vCPUs (AMD EPYC).", "Together these used 2.6 vCPU-minutes."]}}